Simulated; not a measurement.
{"formula": "Ca3Cu2Ge2", "space_group": "Pbcm", "property": "orbital make-up of the electronic states", "method": {"name": "r²SCAN, with Löwdin's projections of the states", "program": "our DFT code", "known_error": "In our tests on 61 crystals, our DFT code and VASP agreed within 0.05 eV on a centre and 1 point on a share nine times in ten, but another choice of orbitals often changes a share by 10 to 60% of itself, and typically moves a centre by 0.1 eV, or by 0.3 for an early metal's d and 0.7 for a metal's p."}, "notes": ["Our DFT code projects the states on free atoms' orbitals, made orthogonal by Löwdin's method, and our own script averages over energy, so counts and shares are approximate.", "A shell's centre is the mean energy of the middle 80% of its filled states, over all its element's atoms, and its marks are the means around their 10% and 90% points. Its count includes its share of the bonds, so a formally empty shell has one too.", "Energies are from the Fermi level, and states are counted down to −12 eV, or −17 for Ge 4s and Ge 4p. A shell may have gaps between its marks, so its centre is a mean and needn't be a level. Weight in a distant band can pull a mark far out, and the centre too.", "Densities of states are of both spins, and are converged to about 5%, except beside narrow peaks and in dips. Those at the Fermi level are averaged over about 0.1 eV, so beside a steep edge they take in its tail.", "The rest of the states lies in shells that aren't named, such as most elements' outer s, or in no orbital, as between the atoms. Most metals' empty p shells aren't projected on, so their neighbours' counts and shares take in part of that weight.", "The empty d shell of Ca is projected on for the shares, and not for the counts.", "The d shell of Ca is wide enough to take in part of the neighbours' states, so its weight at the Fermi level can be too high."], "caution": "The crystal's structure or ground state is in some doubt; see the notes after the results.", "values": {"filled_shells": {"Cu 3d": {"electrons_per_atom": 9.8, "centre_eV": -3.27, "lower_mark_eV": -3.9, "upper_mark_eV": -2.5}, "Ge 4s": {"electrons_per_atom": 1.7, "centre_eV": -8.51, "lower_mark_eV": -9.4, "upper_mark_eV": -4.5}, "Ge 4p": {"electrons_per_atom": 4.2, "centre_eV": -2.25, "lower_mark_eV": -4.4, "upper_mark_eV": -0.6}}, "states_at_the_fermi_level_per_eV_per_atom": 0.086, "mean_states_per_eV_per_atom_in_ranges_from_the_fermi_level": {"−1.5 to 0 eV": 0.45, "−0.3 to 0 eV": 0.29, "0 to 0.3 eV": 0.2, "0 to 1.5 eV": 0.51}, "shares_at_the_fermi_level_percent": {"Ge 4p": 39, "Ca 3d": 32, "Cu 3d": 14, "Ge 4s": 1, "the rest": 15}, "states_at_the_fermi_level_per_eV_per_atom_of_its_element": {"Ca 3d": 0.063, "Cu 3d": 0.041, "Ge 4s": 0.004, "Ge 4p": 0.12}}, "structure": {"cell": {"a": 5.556, "b": 8.125, "c": 13.185}, "sites": [["Ca", "4d", 0.1552, 0.2426, 0.25], ["Ca", "8e", 0.3731, 0.6183, 0.6057], ["Cu", "8e", 0.1105, 0.5292, 0.0857], ["Ge", "4c", 0.1428, 0.25, 0], ["Ge", "4d", 0.3246, 0.5907, 0.25]], "relaxed_in": "r²SCAN", "starting_structure": "a calculated one from the Alexandria database"}, "ground_state": {"method": "r²SCAN", "program": "our DFT code", "energy_above_hull_meV_per_atom": 25, "magnetic_order": "none"}, "notes_on_the_results": {"notes": ["Within 1.5 eV of the Fermi level the density of states, per eV and atom and averaged over about 0.1 eV, is highest (0.81) at +1.15 eV. Within 1.5 eV of the Fermi level it is lowest (0.073) at +0.05 eV.", "The remaining notes are on the crystal's structure and ground state.", "The ground state's bands, in r²SCAN, touch or overlap only slightly, and that functional can close a real gap."]}, "run_times": {"this_property": ["Our DFT code, r²SCAN single point with density of states, 2 runs (28 atoms, 105 k-points, 480-point k-mesh for the density of states): 1.9 to 3.0 min each on 16 vCPUs (Intel Xeon).", "Of these, the runs added for the analysis of the shells (methods run: r²SCAN) used 47 vCPU-minutes.", "Of these, the runs added for the analysis of the Fermi level (methods run: r²SCAN) used 31 vCPU-minutes.", "A calculation may also rest on runs that weren't added for it."]}}